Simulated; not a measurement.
{"formula": "GaH4Br", "space_group": "P1", "property": "electric field gradients and quadrupole couplings", "method": {"name": "r²SCAN+rVV10", "program": "dft", "known_error": "In our tests on 74 crystals, 83 quadrupole couplings of various elements lay typically 10% from the measured ones, and within 25% four times in five, though small ones can be far off."}, "notes": ["The gradients are for atoms at rest. Vzz is the tensor's principal value of largest size. A coupling is the size of eQVzz/h, for the isotope's tabulated quadrupole moment Q (Stone, IAEA, INDC(NDS)-0833, 2021). A site's number counts its element's sites in the structure's order.", "Our tests had no ²H.", "The remaining notes are on the crystal's structure and ground state.", "The gap in r²SCAN+rVV10 is typically 20 to 30% too narrow, by our tests."], "caution": "The crystal's structure or ground state is in some doubt; see the notes after the results.", "structure": {"cell": {"a": 3.874, "b": 3.775, "c": 7.128, "alpha": 90.23, "beta": 91.95, "gamma": 89.9}, "sites": [["Ga", "1a", 0, 0, 0], ["H", "1a", -0.001, 0.0721, 0.5127], ["H", "1a", 0.1368, 0.9352, 0.5066], ["H", "1a", 0.5824, 0.5158, 0.3736], ["H", "1a", 0.5235, 0.4991, 0.2731], ["Br", "1a", 0.5867, 0.5023, 0.82]], "relaxed_in": "r²SCAN+rVV10", "starting_structure": "a calculated one from the Alexandria database"}, "values": {"sites": {"Ga": {"Vzz_1e21_V_per_m2": 6.0, "asymmetry": 0.55, "isotope": "69Ga", "quadrupole_coupling_size_MHz": 24.8, "highest_NQR_line_MHz": 13.0}, "H1": {"Vzz_1e21_V_per_m2": 3.24, "asymmetry": 0.01, "isotope": "2H", "quadrupole_coupling_size_MHz": 0.224, "highest_NQR_line_MHz": 0.168}, "H2": {"Vzz_1e21_V_per_m2": 3.24, "asymmetry": 0.0, "isotope": "2H", "quadrupole_coupling_size_MHz": 0.224, "highest_NQR_line_MHz": 0.168}, "H3": {"Vzz_1e21_V_per_m2": 3.18, "asymmetry": 0.01, "isotope": "2H", "quadrupole_coupling_size_MHz": 0.22, "highest_NQR_line_MHz": 0.165}, "H4": {"Vzz_1e21_V_per_m2": 3.22, "asymmetry": 0.0, "isotope": "2H", "quadrupole_coupling_size_MHz": 0.223, "highest_NQR_line_MHz": 0.167}, "Br": {"Vzz_1e21_V_per_m2": -8.94, "asymmetry": 0.12, "Vzz_axis": "at 81° to its shortest bond (to Ga)", "isotope": "79Br", "quadrupole_coupling_size_MHz": 66.7, "highest_NQR_line_MHz": 33.4}}}, "ground_state": {"method": "r²SCAN+rVV10", "program": "dft", "energy_above_hull_meV_per_atom": 89, "magnetic_order": "none"}, "notes_on_the_results": {"notes": ["By Löwdin's projections, Br's p orbital along the axis of Vzz holds 1.85 electrons, and the two across it 1.72 each on average. These counts move charge from anions to cations, so they compare only between sites with like neighbours, and to about 0.03 electron. In our tests an imbalance of under 0.2 electron followed the gradient poorly.", "The remaining notes are on the crystal's structure and ground state.", "The crystal's relaxation moved far from the starting structure."]}, "run_times": {"this_property": ["r²SCAN+rVV10 single point with electric field gradients (6 atoms, 360 k-points): 8 s on 16 vCPUs (Intel Xeon).", "r²SCAN+rVV10 single point (6 atoms, 360 k-points): 4 s on 16 vCPUs (AMD EPYC).", "Together these used 3.2 vCPU-minutes."]}}